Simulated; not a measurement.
{"series": "Binding of NH₃, to give M(III) with 2 × ammonia, at a net charge of +3", "what_changes": "the element M", "about": "These values are gathered from the members' own records, and the series may have further members that aren't given here. A pair of members is compared in the methods that have both. The methods disagree on it if two put it in opposite orders, each by more than any stated margin, and it's otherwise too close to tell if one is within that margin. Signs are counted likewise. A percentage is null where the mean size is within the margin. Agreement between methods doesn't show that they're right.", "quantities": [{"quantity": "log₁₀ K of binding, with 12 outer waters", "methods_and_checks": ["Single points in def2-TZVPD and SMD water, with any CCSD(T) in a local approximation (DLPNO) and near its basis limit, on B3LYP-D4's structures and vibrations of the lowest forms that a learned potential proposed, at 25 °C. Any CCSD(T) has ωB97M-V's outer waters. All methods share their arrangements, which scatter by about 6 kJ/mol a solute, so small differences between members may be chance. Against 553 binding constants that were measured, or follow from measured constants, ωB97M-V's values with 12 outer waters were 2.5 powers of ten off on average (50% of their mean size), with a mean error of +1.8. The other methods' average misses were: PBE0-D3(BJ) 3.3, r²SCAN-D4 2.9, CCSD(T) 2.5 (on 131). Between like-charged cases that differ only in the ion or the ligand, the 2741 changes were off by 67% of their measured mean size, and 92% of the 1754 of a power of ten or more had the right sign. Within one oxidation state, the 2708 changes were off by 67% of their measured mean size, and 92% of the 1736 of a power of ten or more had the right sign. The check of ωB97M-V, whose marks were 2 powers of ten, 50% and 85%, was missed."], "members": [{"member": "Cr", "note": "[Cr(NH₃)(H₂O)₅]³⁺ + NH₃ ⇌ [Cr(NH₃)₂(H₂O)₄]³⁺ + H₂O.", "ωB97M-V": 4.1, "PBE0-D3(BJ)": 4.5, "r²SCAN-D4": 3.9}, {"member": "Fe", "note": "[Fe(NH₃)(H₂O)₅]³⁺ + NH₃ ⇌ [Fe(NH₃)₂(H₂O)₄]³⁺ + H₂O.", "ωB97M-V": 4.6, "PBE0-D3(BJ)": 4.7, "r²SCAN-D4": 4.5}, {"member": "Co", "note": "[Co(NH₃)(H₂O)₅]³⁺ + NH₃ ⇌ [Co(NH₃)₂(H₂O)₄]³⁺ + H₂O.", "ωB97M-V": 8.8, "PBE0-D3(BJ)": 8.8, "r²SCAN-D4": 8.1, "CCSD(T)": 9.8}, {"member": "Ga", "note": "[Ga(NH₃)(H₂O)₅]³⁺ + NH₃ ⇌ [Ga(NH₃)₂(H₂O)₄]³⁺ + H₂O.", "ωB97M-V": 4.4, "PBE0-D3(BJ)": 4.6, "r²SCAN-D4": 3.8, "CCSD(T)": 4.8}, {"member": "Ru", "note": "[Ru(NH₃)(H₂O)₅]³⁺ + NH₃ ⇌ [Ru(NH₃)₂(H₂O)₄]³⁺ + H₂O.", "ωB97M-V": 7.6, "PBE0-D3(BJ)": 8.3, "r²SCAN-D4": 7.2}, {"member": "Rh", "note": "[Rh(NH₃)(H₂O)₅]³⁺ + NH₃ ⇌ [Rh(NH₃)₂(H₂O)₄]³⁺ + H₂O.", "ωB97M-V": 9.9, "PBE0-D3(BJ)": 10.0, "r²SCAN-D4": 9.0, "CCSD(T)": 11.0}, {"member": "In", "note": "[In(NH₃)(H₂O)₅]³⁺ + NH₃ ⇌ [In(NH₃)₂(H₂O)₄]³⁺ + H₂O.", "ωB97M-V": 2.4, "PBE0-D3(BJ)": 2.7, "r²SCAN-D4": 2.0, "CCSD(T)": 2.5}, {"member": "Ir", "note": "[Ir(NH₃)(H₂O)₅]³⁺ + NH₃ ⇌ [Ir(NH₃)₂(H₂O)₄]³⁺ + H₂O.", "ωB97M-V": 10.9, "PBE0-D3(BJ)": 11.2, "r²SCAN-D4": 10.4, "CCSD(T)": 12.0}, {"member": "Au", "note": "[Au(NH₃)(H₂O)₃]³⁺ + NH₃ ⇌ [Au(NH₃)₂(H₂O)₂]³⁺ + H₂O. Its record lists a doubt.", "ωB97M-V": 12.6, "PBE0-D3(BJ)": 11.7, "r²SCAN-D4": 10.1, "CCSD(T)": 13.7}, {"member": "Bi", "note": "[Bi(NH₃)(H₂O)₇]³⁺ + NH₃ ⇌ [Bi(NH₃)₂(H₂O)₆]³⁺ + H₂O.", "ωB97M-V": 2.5, "PBE0-D3(BJ)": 2.9, "r²SCAN-D4": 1.6, "CCSD(T)": 2.7}], "agreement": {"margin": 0.5, "all methods": {"on_each_member's_sign": {"agree": 10, "disagree": 0}, "on_each_pair's_order": {"agree": 39, "disagree": 0, "too_close_to_tell": 6}}, "PBE0-D3(BJ) against ωB97M-V": {"on_each_member's_sign": {"agree": 10, "disagree": 0}, "on_each_pair's_order": {"agree": 39, "disagree": 0, "too_close_to_tell": 6}, "mean_difference": 0.16, "mean_absolute_difference_as_percent_of_the_mean_size": 5.0, "mean_absolute_difference_in_changes_between_members_as_percent_of_their_mean_size": 9.9}, "r²SCAN-D4 against ωB97M-V": {"on_each_member's_sign": {"agree": 10, "disagree": 0}, "on_each_pair's_order": {"agree": 40, "disagree": 0, "too_close_to_tell": 5}, "mean_difference": -0.72, "mean_absolute_difference_as_percent_of_the_mean_size": 10.6, "mean_absolute_difference_in_changes_between_members_as_percent_of_their_mean_size": 15.3}, "CCSD(T) against ωB97M-V": {"on_each_member's_sign": {"agree": 7, "disagree": 0}, "on_each_pair's_order": {"agree": 20, "disagree": 0, "too_close_to_tell": 1}, "mean_difference": 0.714, "mean_absolute_difference_as_percent_of_the_mean_size": 9.7, "mean_absolute_difference_in_changes_between_members_as_percent_of_their_mean_size": 10.4}}}, {"quantity": "log₁₀ K of binding, with no outer waters", "methods_and_checks": ["Single points in def2-TZVPD and SMD water, with any CCSD(T) in a local approximation (DLPNO) and near its basis limit, on B3LYP-D4's structures and vibrations of the lowest forms that a learned potential proposed, at 25 °C. Each species' form was chosen by ωB97M-V, allowing for outer waters, and so needn't be its lowest without them, or in another method. Against 553 binding constants that were measured, or follow from measured constants, ωB97M-V's values with no outer waters were 9.3 powers of ten off on average (185% of their mean size), with a mean error of +9.3. The other methods' average misses were: PBE0-D3(BJ) 10.0, r²SCAN-D4 10.1, LC-ωPBE-D3(BJ) 10.4, CCSD(T) 9.1 (on 188). Between like-charged cases that differ only in the ion or the ligand, the 2741 changes were off by 121% of their measured mean size, and 93% of the 1754 of a power of ten or more had the right sign. Within one oxidation state, the 2708 changes were off by 120% of their measured mean size, and 93% of the 1736 of a power of ten or more had the right sign. The check of ωB97M-V, whose marks were 2 powers of ten, 50% and 85%, was missed."], "members": [{"member": "Cr", "note": "[Cr(NH₃)(H₂O)₅]³⁺ + NH₃ ⇌ [Cr(NH₃)₂(H₂O)₄]³⁺ + H₂O.", "ωB97M-V": 7.1, "PBE0-D3(BJ)": 8.0, "r²SCAN-D4": 7.3, "LC-ωPBE-D3(BJ)": 8.3}, {"member": "Fe", "note": "[Fe(NH₃)(H₂O)₅]³⁺ + NH₃ ⇌ [Fe(NH₃)₂(H₂O)₄]³⁺ + H₂O.", "ωB97M-V": 5.7, "PBE0-D3(BJ)": 6.5, "r²SCAN-D4": 5.8, "LC-ωPBE-D3(BJ)": 6.9}, {"member": "Co", "note": "[Co(NH₃)(H₂O)₅]³⁺ + NH₃ ⇌ [Co(NH₃)₂(H₂O)₄]³⁺ + H₂O.", "ωB97M-V": 11.0, "PBE0-D3(BJ)": 12.0, "r²SCAN-D4": 11.3, "LC-ωPBE-D3(BJ)": 12.7, "CCSD(T)": 12.1}, {"member": "Ga", "note": "[Ga(NH₃)(H₂O)₅]³⁺ + NH₃ ⇌ [Ga(NH₃)₂(H₂O)₄]³⁺ + H₂O.", "ωB97M-V": 7.5, "PBE0-D3(BJ)": 8.4, "r²SCAN-D4": 7.6, "LC-ωPBE-D3(BJ)": 8.5, "CCSD(T)": 7.8}, {"member": "Ru", "note": "[Ru(NH₃)(H₂O)₅]³⁺ + NH₃ ⇌ [Ru(NH₃)₂(H₂O)₄]³⁺ + H₂O.", "ωB97M-V": 11.5, "PBE0-D3(BJ)": 12.5, "r²SCAN-D4": 11.5, "LC-ωPBE-D3(BJ)": 12.3}, {"member": "Rh", "note": "[Rh(NH₃)(H₂O)₅]³⁺ + NH₃ ⇌ [Rh(NH₃)₂(H₂O)₄]³⁺ + H₂O.", "ωB97M-V": 14.3, "PBE0-D3(BJ)": 15.5, "r²SCAN-D4": 14.8, "LC-ωPBE-D3(BJ)": 15.5, "CCSD(T)": 15.5}, {"member": "In", "note": "[In(NH₃)(H₂O)₅]³⁺ + NH₃ ⇌ [In(NH₃)₂(H₂O)₄]³⁺ + H₂O.", "ωB97M-V": 6.1, "PBE0-D3(BJ)": 7.1, "r²SCAN-D4": 6.4, "LC-ωPBE-D3(BJ)": 7.0, "CCSD(T)": 6.2}, {"member": "Ir", "note": "[Ir(NH₃)(H₂O)₅]³⁺ + NH₃ ⇌ [Ir(NH₃)₂(H₂O)₄]³⁺ + H₂O.", "ωB97M-V": 14.7, "PBE0-D3(BJ)": 16.0, "r²SCAN-D4": 15.3, "LC-ωPBE-D3(BJ)": 15.8, "CCSD(T)": 15.8}, {"member": "Au", "note": "[Au(NH₃)(H₂O)₃]³⁺ + NH₃ ⇌ [Au(NH₃)₂(H₂O)₂]³⁺ + H₂O. Its record lists a doubt.", "ωB97M-V": 20.1, "PBE0-D3(BJ)": 21.3, "r²SCAN-D4": 20.3, "LC-ωPBE-D3(BJ)": 21.1, "CCSD(T)": 21.2}, {"member": "Bi", "note": "[Bi(NH₃)(H₂O)₇]³⁺ + NH₃ ⇌ [Bi(NH₃)₂(H₂O)₆]³⁺ + H₂O.", "ωB97M-V": 4.7, "PBE0-D3(BJ)": 5.7, "r²SCAN-D4": 4.8, "LC-ωPBE-D3(BJ)": 5.6, "CCSD(T)": 4.9}], "agreement": {"margin": 0.5, "all methods": {"on_each_member's_sign": {"agree": 10, "disagree": 0}, "on_each_pair's_order": {"agree": 41, "disagree": 0, "too_close_to_tell": 4}}, "PBE0-D3(BJ) against ωB97M-V": {"on_each_member's_sign": {"agree": 10, "disagree": 0}, "on_each_pair's_order": {"agree": 41, "disagree": 0, "too_close_to_tell": 4}, "mean_difference": 1.03, "mean_absolute_difference_as_percent_of_the_mean_size": 10.0, "mean_absolute_difference_in_changes_between_members_as_percent_of_their_mean_size": 3.1}, "r²SCAN-D4 against ωB97M-V": {"on_each_member's_sign": {"agree": 10, "disagree": 0}, "on_each_pair's_order": {"agree": 41, "disagree": 0, "too_close_to_tell": 4}, "mean_difference": 0.24, "mean_absolute_difference_as_percent_of_the_mean_size": 2.3, "mean_absolute_difference_in_changes_between_members_as_percent_of_their_mean_size": 3.8}, "LC-ωPBE-D3(BJ) against ωB97M-V": {"on_each_member's_sign": {"agree": 10, "disagree": 0}, "on_each_pair's_order": {"agree": 41, "disagree": 0, "too_close_to_tell": 4}, "mean_difference": 1.1, "mean_absolute_difference_as_percent_of_the_mean_size": 10.7, "mean_absolute_difference_in_changes_between_members_as_percent_of_their_mean_size": 4.8}, "CCSD(T) against ωB97M-V": {"on_each_member's_sign": {"agree": 7, "disagree": 0}, "on_each_pair's_order": {"agree": 20, "disagree": 0, "too_close_to_tell": 1}, "mean_difference": 0.729, "mean_absolute_difference_as_percent_of_the_mean_size": 6.5, "mean_absolute_difference_in_changes_between_members_as_percent_of_their_mean_size": 8.4}}}, {"quantity": "the product's shortest bond from the centre to that ligand, in Å", "methods_and_checks": ["B3LYP-D4 in C-PCM water, with no outer waters. Each species' form was chosen by ωB97M-V, allowing for outer waters, and so needn't be its lowest without them, or in another method."], "members": [{"member": "Cr", "note": "In [Cr(NH₃)₂(H₂O)₄]³⁺.", "B3LYP-D4": 2.046}, {"member": "Fe", "note": "In [Fe(NH₃)₂(H₂O)₄]³⁺.", "B3LYP-D4": 2.096}, {"member": "Co", "note": "In [Co(NH₃)₂(H₂O)₄]³⁺.", "B3LYP-D4": 1.919}, {"member": "Ga", "note": "In [Ga(NH₃)₂(H₂O)₄]³⁺.", "B3LYP-D4": 2.024}, {"member": "Ru", "note": "In [Ru(NH₃)₂(H₂O)₄]³⁺.", "B3LYP-D4": 2.069}, {"member": "Rh", "note": "In [Rh(NH₃)₂(H₂O)₄]³⁺.", "B3LYP-D4": 2.028}, {"member": "In", "note": "In [In(NH₃)₂(H₂O)₄]³⁺.", "B3LYP-D4": 2.203}, {"member": "Ir", "note": "In [Ir(NH₃)₂(H₂O)₄]³⁺.", "B3LYP-D4": 2.055}, {"member": "Au", "note": "In [Au(NH₃)₂(H₂O)₂]³⁺.", "B3LYP-D4": 2.015}, {"member": "Bi", "note": "In [Bi(NH₃)₂(H₂O)₆]³⁺.", "B3LYP-D4": 2.439}]}]}